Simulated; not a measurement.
{"formula": "Ba6AuAs", "space_group": "P-31c", "property": "magnetic ground state among collinear orders", "method": {"name": "r²SCAN", "program": "dft", "known_error": "On metals with no moment on V to Ni or in an f shell in our tests, it told rightly whether a magnet has a net moment or is an antiferromagnet in 4 of 7, gave moments to 7 of 18 that have no magnetic order, and made weak magnets' moments several times too large. Its competing phases and elements may have used any of our builds. Put on one zero, their energies agreed within 0.13 meV per atom in nine of ten, but about one magnetic run in fifty ended in another state."}, "notes": ["The moments are spins alone, and a site's is that within a sphere whose radius is about 0.4 of its atom's shortest bond.", "The values with spin–orbit coupling rest on a further run, with no atom moved and the spins started along c. All the others leave it out.", "r²SCAN can give a metal moments that are too large, or that the real one lacks, and can choose the wrong order."], "caution": "Some of these results are doubtful; see the notes after them.", "values": {"magnetic_order": "ferromagnetic", "kind_of_order_is_decided_in_this_method": false, "net_moment_μB_per_formula_unit": 0.11, "magnetisation_T": 0.003, "site_moments_μB": {"Au": -0.08}, "spin_polarisation_at_fermi_level_percent": -15, "with_spin_orbit": {"net_spin_moment_μB_per_formula_unit": 0.22}, "without_it_on_the_same_k_points": {"net_spin_moment_μB_per_formula_unit": 0.13}, "list_of_orders": [{"order": "parallel spins", "energy_meV_per_magnetic_atom": 0}, {"order": "no moments", "energy_meV_per_magnetic_atom": 174}]}, "structure": {"cell": {"a": 8.049, "c": 15.532}, "sites": [["Ba", "12i", 0.0048, 0.3272, 0.1252], ["Au", "2c", "1/3", "2/3", 0.25], ["As", "2b", 0, 0, 0]], "relaxed_in": "r²SCAN", "starting_structure": "a calculated one from the Alexandria database"}, "ground_state": {"method": "r²SCAN", "program": "dft", "energy_above_hull_meV_per_atom": null}, "notes_on_the_results": {"notes": ["By their coarse meshes of k-points, the list's energies can be several meV off.", "The polarisation is averaged over about 0.1 eV, and is negative since it favours the minority spin.", "The magnetic order is undecided, since no order with opposed spins was tried. The values are for parallel spins.", "This is the lowest state found from two collinear starts. The list's distances and energies, per Au, are from rougher runs with fewer k-points, on the structure relaxed from parallel spins. With the two compared states relaxed and with the full k-points, the best other state lies 162 meV per Au higher."]}}